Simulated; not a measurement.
{"formula": "SrCaNiWO6", "space_group": "Pc", "property": "relaxed structure and formation energy", "method": {"name": "r²SCAN+U (U = 2.4 eV on Ni and 3 eV on W)", "program": "dft", "known_error": "On oxides and halides with a U in our tests, it missed measured formation enthalpies by 0.03 eV per atom and volumes by 1% on average. Its competing phases and elements may have used any of our builds. Put on one zero, their energies agreed within 0.13 meV per atom in nine of ten, but about one magnetic run in fifty ended in another state."}, "notes": ["A learned potential took the relaxation's first steps, and DFT finished it. No distortion of lower symmetry was looked for, except any that an order of spins or orbitals brings, so the crystal may be unstable against one.", "The values with spin–orbit coupling rest on a further run, with no atom moved and the spins started along c. All the others leave it out.", "The hull is built from a list of measured and predicted phases of these elements, in the same method. Most of those were relaxed by a learned potential and then loosely by DFT, which in a few left the potential's cell as it was.", "The energies of the metals with a U, and of O₂, F₂ and Cl₂, each have a shift that is fitted to measured formation enthalpies.", "A label such as O1 counts that element's sites, in the structure's order.", "The formation energy is relative to fcc Sr (ferromagnetic in r²SCAN, unlike the real metal; the moments lower that metal by about 8 meV per Sr atom), fcc Ca, Ni's fitted energy, W's fitted energy and O₂'s fitted energy.", "Our list of phases has no other structure of this formula, so none was compared.", "Its gap is called direct or indirect in the zone of the magnetic cell, which is twice as large as the crystal's primitive cell and folds its bands.", "The formation energy isn't corrected for spin–orbit coupling.", "In our tests on oxides of divalent Mn or Ni, the gap in r²SCAN with a U was mostly too narrow, by up to 1.8 eV.", "With spin–orbit coupling a gap in r²SCAN+U is usually too narrow, so it needn't be nearer the real one than the gap without.", "r²SCAN+U can choose the wrong magnetic order, or give one to a crystal that really has none."], "caution": "Some of these results are doubtful; see the notes after them.", "values": {"formation_energy_eV_per_atom": -2.614, "energy_above_hull_meV_per_atom": 12, "band_gap_eV": 3.55, "gap_is_direct": false, "least_direct_gap_eV": 3.57, "density_g_per_cm3": 6.49, "volume_Å3_per_atom": 11.93, "magnetic_order": "antiferromagnetic", "kind_of_order_is_decided_in_this_method": true, "net_moment_μB_per_formula_unit": 0.0, "band_gap_with_spin_orbit_eV": 3.42, "dimensions_of_bonding": 3, "is_polar": true, "nearest_neighbours_Å": {"W–O": 1.91, "Ni–O": 2.05, "Ca–O": 2.37, "Sr–O": 2.47}, "neighbours": {"Sr": "10 O at 2.47 to 3.06 Å [2 more O at 3.19 to 3.20 Å]", "Ca": "8 O at 2.37 to 2.75 Å [2 more O at 3.17 to 3.18 Å]", "Ni": "6 O at 2.05 to 2.10 Å [NiO₆ octahedron, angles 86 to 94°]", "W": "6 O (1 at 1.91 and 5 at 1.92 Å) [WO₆ octahedron, angles 86 to 94°]", "O1 and O3": "1 W at 1.92 Å, 1 Ni at 2.08 to 2.10 Å (W–O–Ni 152 to 154°), 1 Ca at 2.40 to 2.42 Å and 2 Sr at 2.71 to 2.75 Å", "O2 and O6": "1 W at 1.92 Å, 1 Ni at 2.07 Å (W–O–Ni 160 to 161°), 1 Sr at 2.48 to 2.49 Å and 2 Ca at 2.57 to 2.75 Å", "O4": "1 W at 1.91 Å, 1 Ni at 2.05 Å (W–O–Ni 160°), 1 Ca at 2.44 Å and 1 Sr at 2.47 Å", "O5": "1 W at 1.92 Å, 1 Ni at 2.07 Å (W–O–Ni 153°), 1 Ca at 2.37 Å and 2 Sr at 2.60 and 3.05 Å"}, "shortest_distances_of_other_pairs_Å": {"Ca–Ni": 3.19, "Ca–W": 3.21, "Sr–Ni": 3.26, "Sr–W": 3.27, "Sr–Ca": 3.78, "Ni–W": 3.89}, "lowest_mixture_of_other_formulas": [{"formula": "Ca2NiWO6", "space_group": "P2_1/c", "share_of_atoms": 0.5, "formation_energy_eV_per_atom": -2.625, "structure_is_from": "the Materials Project"}, {"formula": "Sr2NiWO6", "space_group": "I4/m", "share_of_atoms": 0.5, "formation_energy_eV_per_atom": -2.628, "structure_is_from": "the Materials Project"}], "energy_above_that_mixture_meV_per_atom": 12}, "structure": {"cell": {"a": 5.502, "b": 5.567, "c": 9.533, "beta": 125.19}, "sites": [["Sr", "2a", 0, 0.2231, 0], ["Ca", "2a", 0.4825, 0.2964, 0.497], ["Ni", "2a", 0.2444, 0.2474, 0.7492], ["W", "2a", 0.7458, 0.2488, 0.2504], ["O", "2a", 0.0674, 0.0519, 0.2906], ["O", "2a", 0.4443, 0.462, 0.2193], ["O", "2a", 0.5091, 0.0318, 0.7074], ["O", "2a", 0.5632, 0.2711, 0.009], ["O", "2a", 0.9023, 0.2364, 0.49], ["O", "2a", 0.9916, 0.4806, 0.7847]], "relaxed_in": "r²SCAN+U (U = 2.4 eV on Ni and 3 eV on W)", "before_relaxation": {"source": "a calculated one from the Alexandria database", "space_group": "Pc", "cell": {"a": 5.565, "b": 5.643, "c": 9.653, "beta": 125.12}, "sites": [["Sr", "2a", 0, 0.2198, 0], ["Ca", "2a", 0.48, 0.2972, 0.4962], ["Ni", "2a", 0.2432, 0.2474, 0.7492], ["W", "2a", 0.7445, 0.2496, 0.2502], ["O", "2a", 0.0694, 0.0519, 0.2917], ["O", "2a", 0.4381, 0.4613, 0.2169], ["O", "2a", 0.5059, 0.0333, 0.705], ["O", "2a", 0.5663, 0.2744, 0.0084], ["O", "2a", 0.8978, 0.2341, 0.4904], ["O", "2a", 0.9934, 0.4787, 0.7882]]}}, "notes_on_the_results": {"notes": ["Through its 10 O, Sr shares faces with 1 Ca, 2 Ni and 2 W, edges with 4 Ca, 2 Ni and 2 W, and corners with 8 Sr and 1 Ca. Through its 8 O, Ca shares faces with 1 Sr, 1 Ni and 1 W, edges with 4 Sr, 2 Ni and 2 W, and corners with 1 Sr, 4 Ca, 1 Ni and 1 W. Through its 6 O, Ni shares faces with 2 Sr and 1 Ca, edges with 2 Sr and 2 Ca, and corners with 1 Ca and 6 W. Through its 6 O, W shares faces with 2 Sr and 1 Ca, edges with 2 Sr and 2 Ca, and corners with 1 Ca and 6 Ni.", "Occupations of the d shells' natural orbitals, out of 1 for each spin, with U = 2.4 eV on Ni and 3 eV on W: Ni, majority 1.00 × 3, 0.99 × 2 and minority 0.99 × 3, 0.14 × 2; W, 0.40 × 2, 0.36, 0.35, 0.34 in both spins.", "Its band edges weren't searched for again with spin–orbit coupling, so its gap with that may be too wide."]}, "run_times": {"relaxation_and_ground_state": ["The learned potential PET-OMat, first guess at the structure, which DFT may not use (20 atoms): 12 s on 4 vCPUs (AMD EPYC).", "r²SCAN+U single point, 4 runs (20 atoms): from 14 s (36 k-points, light settings) to 37 s (36 k-points, spin-polarised) on 4 vCPUs (AMD EPYC), summing to 96 s.", "r²SCAN+U single point, 14 runs (spin-polarised): from 11 s (20 atoms, 36 k-points, light settings) to 2.0 min (40 atoms, 80 k-points) on 16 vCPUs (AMD EPYC), summing to 7.2 min.", "r²SCAN+U relaxation (20 atoms, 36 k-points, spin-polarised, 6 steps): 21 s on 16 vCPUs (AMD EPYC).", "r²SCAN+U single point with band energies, 3 runs (40 atoms, spin-polarised): from 43 s (12 k-points, bands at 10 k-points) to 3.4 min (80 k-points, bands at 74 k-points) on 16 vCPUs (AMD EPYC), summing to 6.1 min.", "r²SCAN+U+SOC single point with band energies (40 atoms, 12 k-points, bands at 10 k-points): 6.7 min on 16 vCPUs (AMD EPYC).", "Together these used 5.5 vCPU-hours."]}}